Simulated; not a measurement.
{"formula": "Y2PTe", "space_group": "R3m", "property": "electric field gradients and quadrupole couplings", "method": {"name": "r²SCAN+rVV10", "program": "dft", "known_error": "In our tests on 74 crystals, 83 quadrupole couplings of various elements lay typically 10% from the measured ones, and within 25% four times in five, though small ones can be far off."}, "notes": ["The gradients are for atoms at rest. Vzz is the tensor's principal value of largest size. A site's number counts its element's sites in the structure's order.", "Spin–orbit coupling is left out, which can move the gradients at and beside Te. In our tests it moved some heavy elements' by next to nothing, and Bi's in Bi₂Se₃ by over half."], "caution": "Some of these results are doubtful; see the notes after them.", "values": {"sites": {"Y1": {"Vzz_1e21_V_per_m2": -1.45, "asymmetry": 0.0}, "Y2": {"Vzz_1e21_V_per_m2": 0.37, "asymmetry": 0.0}, "P": {"Vzz_1e21_V_per_m2": 0.14, "asymmetry": 0.0, "Vzz_axis": "along c"}, "Te": {"Vzz_1e21_V_per_m2": 5.03, "asymmetry": 0.0}}}, "structure": {"cell": {"a": 4.065, "c": 21.635}, "sites": [["Y", "3a", 0, 0, 0], ["Y", "3a", 0, 0, 0.1936], ["P", "3a", 0, 0, 0.5948], ["Te", "3a", 0, 0, 0.7641]], "relaxed_in": "r²SCAN+rVV10", "starting_structure": "a calculated one from the Alexandria database"}, "ground_state": {"method": "r²SCAN+rVV10", "program": "dft", "energy_above_hull_meV_per_atom": 56, "magnetic_order": "none"}, "notes_on_the_results": {"notes": ["At P, a coarser mesh of k-points changes the gradient by 7%.", "By Löwdin's projections, P's p orbital along the axis of Vzz holds 1.35 electrons, and the two across it 1.35 each on average. These counts move charge from anions to cations, so they compare only between sites with like neighbours, and to about 0.03 electron. In our tests an imbalance of under 0.2 electron followed the gradient poorly.", "At Y1, Y2 and Te, a coarser mesh of k-points may change the gradient by up to a quarter, or by 0.04 × 10²¹ V/m² where it is small.", "The remaining notes are on the crystal's structure and ground state.", "The crystal lies 56 meV per atom above another structure of this formula, one built by analogy with a form of Y₂CTe, in space group P6_3/mmc."]}, "run_times": {"this_property": ["r²SCAN+rVV10 single point with electric field gradients, 2 runs (4 atoms): 17 s (10,800 k-points) and 21 s (4,000 k-points) on 16 vCPUs.", "r²SCAN+rVV10 single point (4 atoms, 2,048 k-points): 45 s on 4 vCPUs (Intel Xeon).", "Together these used 13 vCPU-minutes."]}}